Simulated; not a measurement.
{"formula": "Fr2NpS3", "space_group": "C2/c", "property": "orbital make-up of the electronic states", "method": {"name": "r²SCAN+rVV10, with Löwdin's projections of the states", "program": "our DFT code", "known_error": "In our tests on 61 crystals, our DFT code and VASP agreed within 0.05 eV on a centre and 1 point on a share nine times in ten, but another choice of orbitals often changes a share by 10 to 60% of itself, and typically moves a centre by 0.1 eV, or by 0.3 for an early metal's d and 0.7 for a metal's p."}, "notes": ["Our DFT code projects the states on free atoms' orbitals, made orthogonal by Löwdin's method, and our own script averages over energy, so counts and shares are approximate.", "A shell's centre is the mean energy of the middle 80% of its filled states, over all its element's atoms, and its marks are the means around their 10% and 90% points. Its count includes its share of the bonds, so a formally empty shell has one too.", "Energies are from the valence-band top, and states are counted down to −12 eV, or −17 for Np 6d and S 3p. A shell may have gaps between its marks, so its centre is a mean and needn't be a level. Weight in a distant band can pull a mark far out, and the centre too.", "In reality the 5f states of Np are much changed by spin–orbit coupling and by correlation, which are left out, so their figures are only a rough guide.", "The shares of the highest filled and the lowest empty state are means over any states that are degenerate with them. Those within 0.3 eV can differ, since a flatter band nearby can outweigh that state.", "The rest of the states lies in shells that aren't named, such as most elements' outer s, or in no orbital, as between the atoms. Most metals' empty p shells aren't projected on, so their neighbours' counts and shares take in part of that weight.", "The d shell of Np is wide enough to take in part of the neighbours' states, so its weight in the filled states can be too high.", "The remaining notes are on the crystal's structure and ground state.", "Nearly all the compounds of Fr from which the hull is built are copies of like elements' compounds, so a missing competing phase is likelier than usual.", "A partly filled 5f shell has several states in r²SCAN, and a calculation can end in one that is up to 0.1 eV per atom above the lowest, with another gap and another ranking of the magnetic orders. An order of the 5f electrons can distort a crystal far more here than it really does: in our tests it strained a cubic one by 3.5%.", "The ground state's moments on neptunium are the spins alone, without the orbital moments that spin–orbit coupling brings. The real moments on neptunium, and their order, may be quite different, or they may vanish.", "r²SCAN puts the filled 5f levels of neptunium too high and the empty ones too low, so the real gap may be much wider than r²SCAN's.", "r²SCAN+rVV10 can choose the wrong magnetic order, or give one to a crystal that really has none."], "caution": "The crystal's structure or ground state is in some doubt; see the notes after the results.", "structure": {"cell": {"a": 13.064, "b": 9.413, "c": 7.292, "beta": 92.27}, "sites": [["Fr", "8f", 0.157, 0.1573, 0.2237], ["Np", "4e", 0, 0.5852, 0.25], ["S", "4e", 0, 0.8517, 0.25], ["S", "8f", 0.1337, 0.4769, 0.4968]], "relaxed_in": "r²SCAN+rVV10", "starting_structure": "a guess, made by putting other elements into another crystal's structure, with its cell estimated from like compounds, by learned potentials and a fit to DFT's volumes"}, "values": {"filled_shells": {"Np 6d": {"electrons_per_atom": 2.5, "centre_eV": null, "lower_mark_eV": null, "upper_mark_eV": -1.5}, "Np 5f": {"electrons_per_atom": 3.9, "centre_eV": -1.13, "lower_mark_eV": -2.3, "upper_mark_eV": -0.5}, "S 3p": {"electrons_per_atom": 4.7, "centre_eV": -2.02, "lower_mark_eV": -3.2, "upper_mark_eV": -1.2}}, "shares_within_0.3_eV_of_the_valence_band_top_percent": {"Np 5f": 67, "S 3p": 25, "Np 6d": 6, "the rest": 2}, "shares_within_0.3_eV_of_the_conduction_band_bottom_percent": {"Np 5f": 86, "S 3p": 7, "Np 6d": 4, "the rest": 2}, "shares_of_the_highest_filled_state_percent": {"Np 5f": 66, "S 3p": 26, "Np 6d": 6, "the rest": 2}, "shares_of_the_lowest_empty_state_percent": {"Np 5f": 91, "S 3p": 4, "Np 6d": 3, "the rest": 2}, "other_spins_edge_below_the_valence_band_top_eV": 1.03, "other_spins_edge_above_the_conduction_band_bottom_eV": 1.05, "top_and_bottom_have_opposite_spins": false}, "ground_state": {"method": "r²SCAN+rVV10", "program": "our DFT code", "energy_above_hull_meV_per_atom": 0, "magnetic_order": "ferromagnetic", "kind_of_order_is_decided_in_this_method": false}, "notes_on_the_results": {"notes": ["Part of Np 6d lies far down, among the s bands, which pull its lower mark down to −11.8 eV, and can pull its centre too, which comes out at −3.81 eV, so neither is given as a value.", "The remaining notes are on the crystal's structure and ground state.", "The crystal's relaxation began in space group Cmcm with 12 atoms in the primitive cell, and didn't keep that symmetry.", "The magnetic order is undecided, since an order that lay near or below parallel spins in rougher runs has no final run on this structure.", "The gap depends on the magnetic order: on the k-points of the final runs in r²SCAN+rVV10, an order with opposed spins at +9.5 meV per Np has a gap about 0.4 eV wider than the given order's."]}, "run_times": {"this_property": ["Our DFT code, r²SCAN+rVV10 single point with density of states (24 atoms, 36 k-points, 288-point k-mesh for the density of states, spin-polarised): 18 min on 16 vCPUs (Intel Xeon)."]}}